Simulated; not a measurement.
{"formula": "Sr2SiSe4", "space_group": "Ama2", "property": "Raman spectrum", "method": {"name": "harmonic modes at Γ, from force constants by displacements in r²SCAN+rVV10, and Born charges and Raman tensors by perturbation theory in r²SCAN, with Placzek's formula for a powder's areas at 532 nm and 300 K, off resonance", "program": "The DFT code, with our own scripts for the modes, their symmetries and their areas", "known_error": "In our tests on 40 insulators, half of 110 measured Raman lines were met within 1.4%, and nine in ten within 7%; the line of largest area was the one that is measured strongest in 8 of 10 crystals (whose spectra we took from memory), and no efficiency was set against a measured one."}, "notes": ["Strongest means of largest area. Widths aren't calculated, and a narrow line may stand taller.", "Only a few kinds of bond are examined in naming a mode's motion, so it may also stretch others.", "Stability away from Γ wasn't calculated.", "The remaining notes are on the crystal's structure and ground state.", "The gap in r²SCAN+rVV10 is typically 20 to 30% too narrow, by our tests."], "caution": "Some of these results are doubtful; see the notes after them.", "structure": {"cell": {"a": 10.167, "b": 10.503, "c": 7.4}, "sites": [["Sr", "4a", 0, 0, 0], ["Sr", "4b", 0.25, 0.1908, 0.4417], ["Si", "4b", 0.25, 0.2733, 0.9589], ["Se", "4b", 0.25, 0.0815, 0.8123], ["Se", "4b", 0.25, 0.4267, 0.7387], ["Se", "8c", 0.0653, 0.2844, 0.1328]], "relaxed_in": "r²SCAN+rVV10", "starting_structure": "a calculated one, made by putting other elements into a structure from the Materials Project or the Crystallography Open Database and relaxing it with the learned potential PET-OMat"}, "values": {"lines_allowed_by_symmetry": 39, "strongest_line_cm-1": 218, "strongest_line_percent_of_area": 45, "strongest_line_efficiency_1e-9_per_cm_per_sr": 850, "total_efficiency_1e-9_per_cm_per_sr": 1900, "lines": [{"frequency_cm-1": 41, "symmetry": "A2", "area_percent_of_strongest": null, "kinetic_energy_and_motion": "Sr 65%, Se 35%"}, {"frequency_cm-1": 51, "symmetry": "B1", "area_percent_of_strongest": 2, "kinetic_energy_and_motion": "Sr 59%, Se 40%"}, {"frequency_cm-1": 52, "symmetry": "A2", "area_percent_of_strongest": 3, "kinetic_energy_and_motion": "Sr 63%, Se 37%"}, {"frequency_cm-1": 55, "symmetry": "A1", "area_percent_of_strongest": 16, "kinetic_energy_and_motion": "Se 81%; shifts SiSe₄ groups"}, {"frequency_cm-1": 63, "symmetry": "B2", "area_percent_of_strongest": 1, "kinetic_energy_and_motion": "Se 68%, Sr 25%; shifts SiSe₄ groups"}, {"frequency_cm-1": 67, "symmetry": "A1", "area_percent_of_strongest": 3, "kinetic_energy_and_motion": "Sr 60%, Se 39%"}, {"frequency_cm-1": 74, "symmetry": "B2", "area_percent_of_strongest": 3, "kinetic_energy_and_motion": "Se 51%, Sr 46%"}, {"frequency_cm-1": 80, "symmetry": "B1", "area_percent_of_strongest": "<1", "kinetic_energy_and_motion": "Sr 53%, Se 47%"}, {"frequency_cm-1": 87, "symmetry": "A1", "area_percent_of_strongest": 2, "kinetic_energy_and_motion": "Sr 63%, Se 36%"}, {"frequency_cm-1": 97, "symmetry": "A2", "area_percent_of_strongest": "<1", "kinetic_energy_and_motion": "Se 83%"}, {"frequency_cm-1": 98, "symmetry": "B2", "area_percent_of_strongest": "<1", "kinetic_energy_and_motion": "Sr 65%, Se 33%"}, {"frequency_cm-1": 100, "symmetry": "B1", "area_percent_of_strongest": "<1", "kinetic_energy_and_motion": "Se 76%, Sr 24%; turns SiSe₄ groups"}, {"frequency_cm-1": 107, "symmetry": "A2", "area_percent_of_strongest": 1, "kinetic_energy_and_motion": "Se 92%; turns SiSe₄ groups"}, {"frequency_cm-1": 110, "symmetry": "B1", "area_percent_of_strongest": 2, "kinetic_energy_and_motion": "Se 61%, Sr 35%"}, {"frequency_cm-1": 113, "symmetry": "A2", "area_percent_of_strongest": 1, "kinetic_energy_and_motion": "Se 65%, Sr 29%"}, {"frequency_cm-1": 120, "symmetry": "B2", "area_percent_of_strongest": 1, "kinetic_energy_and_motion": "Sr 55%, Se 45%"}, {"frequency_cm-1": 121, "symmetry": "A1", "area_percent_of_strongest": 3, "kinetic_energy_and_motion": "Sr 55%, Se 44%"}, {"frequency_cm-1": 131, "symmetry": "B1", "area_percent_of_strongest": "<1", "kinetic_energy_and_motion": "Se 63%, Sr 37%"}, {"frequency_cm-1": 136, "symmetry": "B2", "area_percent_of_strongest": 2, "kinetic_energy_and_motion": "Se 64%, Sr 34%"}, {"frequency_cm-1": 137, "symmetry": "A1", "area_percent_of_strongest": 4, "kinetic_energy_and_motion": "Se 63%, Sr 35%; bends SiSe₄ groups"}, {"frequency_cm-1": 142, "symmetry": "B2", "area_percent_of_strongest": 14, "kinetic_energy_and_motion": "Se 83%; bends SiSe₄ groups"}, {"frequency_cm-1": 142, "symmetry": "B1", "area_percent_of_strongest": 10, "kinetic_energy_and_motion": "Se 78%, Sr 18%; bends SiSe₄ groups"}, {"frequency_cm-1": 144, "symmetry": "A2", "area_percent_of_strongest": "<1", "kinetic_energy_and_motion": "Se 80%, Sr 18%; bends SiSe₄ groups"}, {"frequency_cm-1": 147, "symmetry": "A1", "area_percent_of_strongest": 9, "kinetic_energy_and_motion": "Se 79%, Sr 15%; bends SiSe₄ groups"}, {"frequency_cm-1": 147, "symmetry": "B2", "area_percent_of_strongest": 3, "kinetic_energy_and_motion": "Sr 68%, Se 30%"}, {"frequency_cm-1": 158, "symmetry": "A1", "area_percent_of_strongest": 7, "kinetic_energy_and_motion": "Se 92%; bends SiSe₄ groups"}, {"frequency_cm-1": 159, "symmetry": "A2", "area_percent_of_strongest": 2, "kinetic_energy_and_motion": "Se 92%; bends SiSe₄ groups"}, {"frequency_cm-1": 163, "symmetry": "B2", "area_percent_of_strongest": 2, "kinetic_energy_and_motion": "Se 73%, Sr 24%; bends SiSe₄ groups"}, {"frequency_cm-1": 186, "symmetry": "B1", "area_percent_of_strongest": 8, "kinetic_energy_and_motion": "Se 58%, Sr 41%"}, {"frequency_cm-1": 194, "symmetry": "A1", "area_percent_of_strongest": 5, "kinetic_energy_and_motion": "Se 74%, Sr 24%; bends SiSe₄ groups"}, {"frequency_cm-1": 198, "symmetry": "B2", "area_percent_of_strongest": 4, "kinetic_energy_and_motion": "Se 66%, Sr 34%"}, {"frequency_cm-1": 218, "symmetry": "A1", "area_percent_of_strongest": 100, "kinetic_energy_and_motion": "Se 100%; stretches Si–Se symmetrically"}, {"frequency_cm-1": 222, "symmetry": "B2", "area_percent_of_strongest": "<1", "kinetic_energy_and_motion": "Se 97%; stretches Si–Se symmetrically"}, {"frequency_cm-1": 397, "symmetry": "B2", "area_percent_of_strongest": 2, "kinetic_energy_and_motion": "Si 84%, Se 16%; stretches Si–Se antisymmetrically"}, {"frequency_cm-1": 402, "symmetry": "A1", "area_percent_of_strongest": 2, "kinetic_energy_and_motion": "Si 85%, Se 15%; stretches Si–Se antisymmetrically"}, {"frequency_cm-1": 409, "symmetry": "B1", "area_percent_of_strongest": 2, "kinetic_energy_and_motion": "Si 83%, Se 17%; stretches Si–Se antisymmetrically"}, {"frequency_cm-1": 414, "symmetry": "A1", "area_percent_of_strongest": 2, "kinetic_energy_and_motion": "Si 85%; stretches Si–Se antisymmetrically"}, {"frequency_cm-1": 424, "symmetry": "B2", "area_percent_of_strongest": 4, "kinetic_energy_and_motion": "Si 85%; stretches Si–Se antisymmetrically"}, {"frequency_cm-1": 428, "symmetry": "A2", "area_percent_of_strongest": "<1", "kinetic_energy_and_motion": "Si 83%, Se 16%; stretches Si–Se antisymmetrically"}], "optical_modes_by_where_symmetry_allows_them": {"Raman": "8A2", "Raman and infrared": "11A1 + 8B1 + 12B2"}, "mean_electronic_permittivity": 5.09}, "ground_state": {"method": "r²SCAN+rVV10", "program": "dft", "energy_above_hull_meV_per_atom": 10, "magnetic_order": "none"}, "notes_on_the_results": {"notes": ["Its lines under 50 cm⁻¹ aren't counted among the strongest, in the shares or in the efficiencies. They lie close to the laser's own line, and their areas go nearly as the inverse square of an unsure frequency. As calculated, and in percent of the strongest line above 50 cm⁻¹, the area is 3 at 41 cm⁻¹.", "In the vibration at 218 cm⁻¹, with the largest move of an atom taken as 0.1 Å, the first-order changes of length include +0.09 to +0.10 Å for Si–Se (2.28 to 2.29 Å long) and −0.06 to +0.02 Å for Sr–Se (2.97 to 3.51 Å long, and changing most at 3.19).", "For the three strongest lines above 50 cm⁻¹, the sites with at least 15% of the kinetic energy are: Se3 (49%), Se2 (27%) and Se1 (23%) in the A1 line at 218 cm⁻¹; Se3 (38%), Se1 (27%) and Se2 (16%) in the A1 line at 55 cm⁻¹; Se2 (40%) and Se3 (29%) in the B2 line at 142 cm⁻¹. An element's sites are numbered in the structure's order.", "With a least direct gap of only 2.91 eV in r²SCAN+rVV10, the Raman strengths are rough, and in our test a gap of 1.2 eV gave ZnO the wrong strongest line. They grow fast as a gap narrows, so any error in the gap shows in them, and a laser of 2.33 eV that is near the real gap, or above it, gives other strengths, by resonance.", "Polar modes are given at their transverse frequencies, with only the Raman area that is scattered within about 15 cm⁻¹ of those. Their longitudinal and oblique waves scatter at other frequencies, up to 435 cm⁻¹, and are left out of the lines, the total and the shares.", "The remaining notes are on the crystal's structure and ground state.", "The crystal lies 10 meV per atom above another structure of this formula, one from our own calculations in space group P2_1."]}, "run_times": {"this_property": ["r²SCAN+rVV10 finite-difference Γ-point phonons with their ground state (14 atoms, 48 k-points): 2.7 min on 16 vCPUs (AMD EPYC).", "r²SCAN DFPT permittivity and Born charges with their ground state (14 atoms, 48 k-points, further k-points of its own for the field's response): 27 s on 16 vCPUs (AMD EPYC).", "r²SCAN DFPT Raman tensors and χ⁽²⁾ with their ground state (14 atoms, 48 k-points, further k-points of its own for the field's response): 84 s on 16 vCPUs (AMD EPYC).", "Together these used 73 vCPU-minutes."]}}